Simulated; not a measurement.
{"material": "ScGe on GaN(000-1)", "family": "contacts to nitride semiconductors", "design": {"semiconductor": "GaN", "face": "(000-1)", "contact": "ScGe"}, "name": "ScGe on GaN(000-1)", "semiconductor": "GaN", "semiconductor_face": "(000-1)", "contact": "ScGe", "contact_structure": "CrB type", "contact_space_group": "Cmcm", "spin": "none, so any magnetic order is left out", "terminating_element": null, "segregated_element": null, "method": "Periodic cells of alternating semiconductor and contact, each with two interfaces and its own orientation of the contact, which takes the strain. The learned potential PET-MAD chose each cell's endings and arrangement. Our DFT code then relaxed all but the semiconductor's middle in r²SCAN (PAW, 480 eV). A barrier joins r²SCAN's Fermi level to the bulk's HSE06 band edges through the electrostatic potential in that middle, with spin–orbit coupling in the valence edge. It is the named face's, and the interface energy is the mean of that face's and the opposite one's. The interface energy is against the bulk semiconductor and the strained contact, whose strain energy is the learned potential's, at the chemical potentials given, which are in the middle of any range that is left free, and against the pure element for any added atoms. That with no reservoir has each cell at the potentials that favour it least, of those that the two crystals allow. A relaxation has settled once its forces are under 0.12 eV/Å and the next step promises under 0.03 eV, or once they are under 0.35 eV/Å and two steps have gained under 0.03 eV.", "check_against_measurements": {"summary": "This method failed its comparison with measurements on such contacts. Against published electron barriers of 13 contacts on GaN and AlN, it was 1.16 eV off (root mean square), though studies of n-type and p-type layers differ by more than that among themselves. Within one study, the difference between two contacts was 1.00 eV off, which is worse than the 0.42 eV of predicting none. AlGaN₂, BN, most compounds and interface energies are unchecked. That comparison came before the search was made to favour stoichiometric faces, and a rerun of most of its cases was still worse than predicting none. The calculated gaps of GaN and AlN are 3.15 and 5.61 eV, against a measured 3.43 (Liu et al., MRS Proceedings) and 6.02 (Physical Review B 82, 075208, 2010). So these values are this method's, and aren't known to be a real contact's.", "properties": {}}, "notes": ["on this polar face the barrier is rough, as the potential's slope in the semiconductor's middle is followed in a straight line to the face", "every interface is clean and at 0 K; the search lets the outer 3 to 4 Å of each crystal mix, which for a reactive metal can take up most or all of the contact, as that may be only 11 Å thick", "the search is short and can miss the lowest arrangement, and the barriers have no image lowering or band bending", "the k-mesh is shifted to leave out the zone's centre, so states at a band's very edge aren't sampled; a negative barrier means that the Fermi level lies in the band, and its size is rough", "VASP supplied the band edges' small steps from the k-mesh to the true extrema, and the spin–orbit shift", "in choosing the cells, any more or less N than a stoichiometric face has was priced at whichever end of the semiconductor's range of chemical potentials favours it least", "the search could add or remove outer atoms, so the element that meets the contact needn't be the one that usually ends this face"], "caution": "Some of these results are doubtful; see the notes after them.", "electron_barrier_eV": 0.9, "hole_barrier_eV": 2.25, "hse06_band_gap_eV": 3.15, "interface_energy_J_per_m2": 0.27, "interface_energy_with_no_reservoir_J_per_m2": 1.28, "values_are": "means over the cells", "cells_without_a_result": 0, "barrier_standard_error_eV": 0.19, "barrier_standard_error_is": "from the 0.27 eV by which such a contact's cells usually scatter", "chemical_potentials_against_the_elements_eV": {"Ga": -0.65, "N": -0.65, "Sc": -0.91, "Ge": -0.91}, "cells": [{"contact_face": "(010)", "contact_strains_percent": [5.1, -3.0], "area_angstrom2": 61.6, "formula": "Ga59Ge18N61Sc24", "electron_barrier_eV": 0.74, "hole_barrier_eV": 2.41, "interface_energy_J_per_m2": 0.26, "rough_electron_barrier_at_the_opposite_face_eV": 0.69, "k_mesh": [4, 4, 1], "largest_force_eV_per_angstrom": 0.208, "relaxation_settled": true, "thickest_mixed_layer_angstrom": 0.7, "contact_atoms": 42, "contact_atoms_over_3.6_angstrom_from_the_semiconductors": 24, "structure_from_the_learned_potential": {"lattice_angstrom": [[6.377, 5.523, 0.0], [-7.971, 2.761, 0.0], [-6.223, -1.009, 36.285]], "species": ["Ge", "Ge", "Ge", "Ge", "Sc", "Sc", "Sc", "Sc", "N", "N", "N", "Ga", "N", "Sc", "Sc", "Sc", "Sc", "Ga", "Ga", "N", "Ga", "N", "N", "N", "Ga", "Ga", "N", "Ga", "Ga", "Ga", "N", "N", "Ga", "Ga", "Ga", "Ga", "Ga", "Ga", "Ga", "N", "N", "N", "N", "N", "N", "N", "Ga", "Ga", "Ga", "Ga", "Ga", "Ga", "Ga", "N", "N", "N", "N", "N", "N", "N", "Ga", "Ga", "Ga", "Ga", "Ga", "Ga", "Ga", "N", "N", "N", "N", "N", "N", "N", "Ga", "Ga", "Ga", "Ga", "Ga", "Ga", "Ga", "N", "N", "N", "N", "N", "N", "N", "Ga", "Ga", "Ga", "Ga", "Ga", "Ga", "Ga", "N", "N", "N", "N", "N", "N", "N", "Ga", "Ga", "Ga", "Ga", "Ga", "Ga", "Ga", "N", "N", "N", "N", "N", "N", "N", "Ga", "Ga", "Ga", "Ga", "Ga", "Ga", "Ga", "N", "N", "N", "N", "N", "N", "N", "Ge", "Ga", "Ge", "Sc", "Sc", "Sc", "Sc", "N", "Sc", "Sc", "Sc", "Sc", "Ge", "Ge", "Ge", "Ge", "Ge", "Ge", "Ge", "Ge", "Sc", "Sc", "Sc", "Sc", "Sc", "Sc", "Sc", "Sc", "Ge", "Ge", "Ge", "Ge"], "cartesian_positions_angstrom": [[-2.23, 2.593, -13.898], [2.993, 4.575, -13.802], [-1.072, 5.999, -13.81], [-6.18, 3.944, -13.45], [0.352, 3.583, -13.36], [1.55, 6.993, -13.353], [5.507, 5.708, -13.266], [-3.504, 4.878, -12.8], [0.056, 3.76, -11.343], [1.483, 6.704, -11.253], [4.826, 6.301, -11.4], [1.573, 2.752, -10.786], [-3.213, 4.094, -10.835], [-1.605, 2.736, -10.644], [-0.42, 5.767, -11.025], [3.075, 5.329, -11.001], [-5.1, 3.205, -10.71], [-1.547, 8.343, -10.629], [-3.3, 3.931, -8.642], [-1.719, 2.844, -8.407], [-1.914, 6.777, -8.582], [-0.305, 5.686, -8.95], [-4.998, 2.932, -8.511], [2.986, 5.536, -8.93], [-6.786, 3.906, -8.348], [1.377, 6.55, -8.834], [-3.364, 5.665, -7.772], [-0.278, 4.126, -7.749], [-2.123, 0.97, -7.708], [2.887, 3.645, -8.494], [1.372, 2.914, -7.531], [-0.228, 0.125, -7.491], [-4.802, 2.722, -5.356], [-3.222, 5.598, -5.706], [-1.582, 2.758, -5.227], [-0.076, 5.432, -5.641], [-0.009, -0.019, -5.559], [1.605, 2.797, -5.578], [3.221, 5.621, -5.621], [-6.366, 3.69, -4.958], [3.187, 3.732, -4.951], [-3.208, 3.709, -5.015], [-1.628, 6.426, -4.926], [-1.543, 0.93, -4.802], [0.023, 3.633, -4.807], [1.546, 6.414, -4.922], [-6.377, 3.682, -2.917], [3.188, 3.682, -2.917], [-3.188, 3.682, -2.917], [-1.594, 6.443, -2.917], [-1.594, 0.92, -2.917], [0.0, 3.682, -2.917], [1.594, 6.443, -2.917], [-4.783, 2.761, -2.277], [-3.188, 5.522, -2.277], [-1.594, 2.761, -2.277], [0.0, 5.522, -2.277], [0.0, 0.0, -2.277], [1.594, 2.761, -2.277], [3.188, 5.522, -2.277], [-4.783, 2.761, -0.32], [-3.188, 5.522, -0.32], [-1.594, 2.761, -0.32], [0.0, 5.522, -0.32], [0.0, 0.0, -0.32], [1.594, 2.761, -0.32], [3.188, 5.522, -0.32], [-6.377, 3.682, 0.32], [3.188, 3.682, 0.32], [-3.188, 3.682, 0.32], [-1.594, 6.443, 0.32], [-1.594, 0.92, 0.32], [0.0, 3.682, 0.32], [1.594, 6.443, 0.32], [-6.377, 3.682, 2.277], [3.188, 3.682, 2.277], [-3.188, 3.682, 2.277], [-1.594, 6.443, 2.277], [-1.594, 0.92, 2.277], [0.0, 3.682, 2.277], [1.594, 6.443, 2.277], [-4.783, 2.761, 2.917], [-3.188, 5.522, 2.917], [-1.594, 2.761, 2.917], [0.0, 5.522, 2.917], [0.0, 0.0, 2.917], [1.594, 2.761, 2.917], [3.188, 5.522, 2.917], [-4.782, 2.765, 4.868], [-3.19, 5.527, 4.865], [-1.591, 2.764, 4.865], [-0.0, 5.524, 4.866], [0.001, 0.005, 4.866], [1.595, 2.765, 4.864], [3.19, 5.522, 4.864], [-6.378, 3.689, 5.512], [3.186, 3.682, 5.52], [-3.185, 3.686, 5.504], [-1.596, 6.447, 5.508], [-1.596, 0.922, 5.51], [0.003, 3.682, 5.515], [1.597, 6.442, 5.504], [-3.18, 3.687, 7.443], [1.603, 6.438, 7.444], [-1.6, 6.453, 7.45], [-1.597, 0.922, 7.453], [-6.38, 3.699, 7.458], [0.008, 3.683, 7.46], [3.178, 3.679, 7.468], [-4.78, 2.762, 8.062], [-0.004, 5.533, 8.087], [-1.59, 2.764, 8.1], [-0.002, 0.008, 8.102], [-3.192, 5.524, 8.109], [3.195, 5.518, 8.12], [1.59, 2.768, 8.154], [-4.796, 2.749, 9.979], [0.005, 5.533, 10.016], [-1.56, 2.762, 10.034], [-0.001, 0.045, 10.037], [-3.219, 5.528, 10.044], [3.23, 5.508, 10.063], [1.57, 2.766, 10.12], [-3.192, 3.66, 10.63], [1.608, 6.44, 10.644], [-1.612, 6.462, 10.656], [-6.347, 3.655, 10.7], [-1.582, 0.942, 10.747], [-0.023, 3.742, 10.742], [3.182, 3.67, 10.789], [-3.277, 3.452, 12.555], [1.855, 6.346, 12.583], [-1.74, 6.655, 12.596], [-6.245, 3.314, 12.771], [-0.252, 4.04, 12.824], [-1.439, 1.108, 12.863], [3.353, 3.502, 12.871], [0.431, 2.108, 13.269], [1.976, 5.657, 15.218], [-2.023, 7.001, 15.206], [-3.238, 3.587, 15.208], [0.737, 2.226, 15.289], [-5.811, 2.559, 15.651], [3.353, 3.246, 15.682], [-0.633, 4.615, 15.702], [-1.85, 1.154, 15.724], [-0.03, 6.356, 17.495], [3.948, 4.959, 17.51], [-5.224, 4.263, 17.504], [-1.233, 2.903, 17.536], [0.153, 0.469, 17.941], [-3.82, 1.86, 17.967], [1.36, 3.937, 17.991], [-2.624, 5.309, 17.924], [-0.028, 6.345, 20.264], [3.956, 4.984, 20.26], [-5.213, 4.27, 20.232], [-1.24, 2.892, 20.294], [0.172, 0.496, 20.651], [-3.813, 1.802, 20.783], [1.381, 3.97, 20.739], [-2.633, 5.309, 20.674]]}, "structure_relaxed_in_r2scan": {"lattice_angstrom": [[6.377, 5.523, 0.0], [-7.971, 2.761, 0.0], [-6.724, -0.567, 35.801]], "species": ["Ge", "Ge", "Ge", "Ge", "Sc", "Sc", "Sc", "Sc", "N", "N", "N", "Ga", "N", "Sc", "Sc", "Sc", "Sc", "Ga", "Ga", "N", "Ga", "N", "N", "N", "Ga", "Ga", "N", "Ga", "Ga", "Ga", "N", "N", "Ga", "Ga", "Ga", "Ga", "Ga", "Ga", "Ga", "N", "N", "N", "N", "N", "N", "N", "Ga", "Ga", "Ga", "Ga", "Ga", "Ga", "Ga", "N", "N", "N", "N", "N", "N", "N", "Ga", "Ga", "Ga", "Ga", "Ga", "Ga", "Ga", "N", "N", "N", "N", "N", "N", "N", "Ga", "Ga", "Ga", "Ga", "Ga", "Ga", "Ga", "N", "N", "N", "N", "N", "N", "N", "Ga", "Ga", "Ga", "Ga", "Ga", "Ga", "Ga", "N", "N", "N", "N", "N", "N", "N", "Ga", "Ga", "Ga", "Ga", "Ga", "Ga", "Ga", "N", "N", "N", "N", "N", "N", "N", "Ga", "Ga", "Ga", "Ga", "Ga", "Ga", "Ga", "N", "N", "N", "N", "N", "N", "N", "Ge", "Ga", "Ge", "Sc", "Sc", "Sc", "Sc", "N", "Sc", "Sc", "Sc", "Sc", "Ge", "Ge", "Ge", "Ge", "Ge", "Ge", "Ge", "Ge", "Sc", "Sc", "Sc", "Sc", "Sc", "Sc", "Sc", "Sc", "Ge", "Ge", "Ge", "Ge"], "cartesian_positions_angstrom": [[-1.702, 2.161, -13.33], [3.514, 4.246, -13.262], [-0.539, 5.527, -13.31], [-5.639, 3.483, -13.222], [0.927, 3.156, -12.815], [2.035, 6.577, -12.96], [6.134, 5.209, -12.985], [-3.128, 4.665, -12.315], [0.161, 3.52, -10.074], [1.678, 6.358, -10.259], [4.837, 6.092, -9.873], [1.898, 2.592, -10.192], [-3.146, 3.742, -10.315], [-1.533, 2.457, -10.634], [-0.178, 5.498, -10.593], [3.277, 5.037, -10.584], [-5.045, 2.891, -10.509], [-1.671, 7.693, -10.371], [-3.154, 3.753, -8.282], [-1.604, 2.761, -7.545], [-1.568, 6.478, -8.16], [0.038, 5.505, -7.526], [-4.732, 2.748, -7.598], [3.181, 5.483, -7.44], [-6.396, 3.703, -8.138], [1.649, 6.405, -8.174], [-3.162, 5.522, -7.492], [0.038, 3.647, -8.072], [-1.576, 0.854, -7.975], [3.171, 3.624, -8.138], [1.587, 2.743, -7.356], [0.041, 0.002, -7.365], [-4.772, 2.766, -5.563], [-3.186, 5.522, -5.533], [-1.612, 2.774, -5.535], [0.004, 5.524, -5.534], [0.016, -0.0, -5.454], [1.592, 2.756, -5.451], [3.172, 5.514, -5.489], [-6.351, 3.67, -4.853], [3.199, 3.68, -4.856], [-3.196, 3.683, -4.888], [-1.59, 6.429, -4.869], [-1.602, 0.932, -4.872], [-0.018, 3.687, -4.871], [1.585, 6.455, -4.882], [-6.377, 3.682, -2.917], [3.188, 3.682, -2.917], [-3.188, 3.682, -2.917], [-1.594, 6.443, -2.917], [-1.594, 0.92, -2.917], [0.0, 3.682, -2.917], [1.594, 6.443, -2.917], [-4.783, 2.761, -2.277], [-3.188, 5.522, -2.277], [-1.594, 2.761, -2.277], [0.0, 5.522, -2.277], [0.0, 0.0, -2.277], [1.594, 2.761, -2.277], [3.188, 5.522, -2.277], [-4.783, 2.761, -0.32], [-3.188, 5.522, -0.32], [-1.594, 2.761, -0.32], [0.0, 5.522, -0.32], [0.0, 0.0, -0.32], [1.594, 2.761, -0.32], [3.188, 5.522, -0.32], [-6.377, 3.682, 0.32], [3.188, 3.682, 0.32], [-3.188, 3.682, 0.32], [-1.594, 6.443, 0.32], [-1.594, 0.92, 0.32], [0.0, 3.682, 0.32], [1.594, 6.443, 0.32], [-6.377, 3.682, 2.277], [3.188, 3.682, 2.277], [-3.188, 3.682, 2.277], [-1.594, 6.443, 2.277], [-1.594, 0.92, 2.277], [0.0, 3.682, 2.277], [1.594, 6.443, 2.277], [-4.783, 2.761, 2.917], [-3.188, 5.522, 2.917], [-1.594, 2.761, 2.917], [0.0, 5.522, 2.917], [0.0, 0.0, 2.917], [1.594, 2.761, 2.917], [3.188, 5.522, 2.917], [-4.782, 2.758, 4.872], [-3.19, 5.522, 4.869], [-1.59, 2.759, 4.869], [-0.0, 5.519, 4.871], [0.001, -0.001, 4.87], [1.594, 2.76, 4.868], [3.189, 5.516, 4.869], [-6.377, 3.684, 5.505], [3.186, 3.676, 5.514], [-3.184, 3.68, 5.499], [-1.596, 6.442, 5.506], [-1.595, 0.918, 5.503], [0.003, 3.679, 5.512], [1.597, 6.436, 5.503], [-3.18, 3.676, 7.447], [1.603, 6.427, 7.455], [-1.599, 6.443, 7.457], [-1.594, 0.914, 7.454], [-6.379, 3.692, 7.459], [0.008, 3.678, 7.469], [3.178, 3.67, 7.472], [-4.781, 2.754, 8.05], [-0.005, 5.526, 8.088], [-1.588, 2.756, 8.089], [0.002, 0.001, 8.089], [-3.193, 5.512, 8.097], [3.201, 5.508, 8.103], [1.59, 2.758, 8.143], [-4.8, 2.734, 9.982], [0.005, 5.53, 10.038], [-1.564, 2.756, 10.042], [0.004, 0.032, 10.041], [-3.224, 5.513, 10.045], [3.234, 5.5, 10.071], [1.564, 2.751, 10.138], [-3.198, 3.648, 10.621], [1.617, 6.427, 10.622], [-1.628, 6.454, 10.645], [-6.348, 3.637, 10.703], [-1.571, 0.936, 10.73], [-0.028, 3.732, 10.736], [3.184, 3.659, 10.77], [-3.298, 3.399, 12.54], [1.962, 6.322, 12.575], [-1.831, 6.653, 12.589], [-6.24, 3.296, 12.804], [-0.24, 4.066, 12.842], [-1.404, 1.106, 12.858], [3.287, 3.556, 12.866], [0.521, 2.16, 13.259], [1.977, 5.714, 15.208], [-1.979, 7.029, 15.167], [-3.207, 3.639, 15.196], [0.759, 2.268, 15.295], [-5.788, 2.605, 15.661], [3.365, 3.291, 15.674], [-0.61, 4.649, 15.696], [-1.826, 1.208, 15.702], [0.002, 6.388, 17.475], [3.972, 5.003, 17.492], [-5.194, 4.31, 17.489], [-1.203, 2.937, 17.525], [0.181, 0.509, 17.955], [-3.787, 1.903, 17.972], [1.388, 3.98, 17.968], [-2.604, 5.34, 17.922], [-0.022, 6.395, 20.246], [3.992, 5.033, 20.245], [-5.21, 4.282, 20.21], [-1.223, 2.918, 20.279], [0.19, 0.515, 20.668], [-3.809, 1.886, 20.792], [1.41, 3.975, 20.69], [-2.629, 5.339, 20.649]]}}, {"contact_face": "(010)", "contact_strains_percent": [2.2, -5.1], "area_angstrom2": 44.0, "formula": "Ga39Ge18N43Sc22", "electron_barrier_eV": 1.06, "hole_barrier_eV": 2.09, "interface_energy_J_per_m2": 0.28, "rough_electron_barrier_at_the_opposite_face_eV": 0.61, "depth_of_the_deepest_atom_whose_bonding_differs_from_the_bulks_angstrom": 5.5, "k_mesh": [6, 4, 1], "largest_force_eV_per_angstrom": 0.038, "relaxation_settled": true, "thickest_mixed_layer_angstrom": 0.7, "contact_atoms": 40, "contact_atoms_over_3.6_angstrom_from_the_semiconductors": 26, "structure_from_the_learned_potential": {"lattice_angstrom": [[4.783, 2.761, 0.0], [-6.377, 5.523, 0.0], [-4.012, -0.185, 39.103]], "species": ["Ge", "Ge", "Ge", "Sc", "Sc", "Sc", "N", "Sc", "N", "Sc", "N", "Sc", "Ga", "Ga", "N", "Ga", "N", "N", "N", "N", "Ga", "Ga", "Ga", "Ga", "Ga", "Ga", "Ga", "N", "N", "N", "N", "N", "Ga", "Ga", "Ga", "Ga", "Ga", "N", "N", "N", "N", "N", "Ga", "Ga", "Ga", "Ga", "Ga", "N", "N", "N", "N", "N", "Ga", "Ga", "Ga", "Ga", "Ga", "N", "N", "N", "N", "N", "Ga", "Ga", "Ga", "Ga", "Ga", "N", "N", "N", "N", "N", "Ga", "Ga", "Ga", "Ga", "Ga", "N", "N", "N", "N", "N", "Ga", "Ga", "Ga", "Ga", "Sc", "N", "N", "N", "N", "N", "Sc", "Sc", "Sc", "Ge", "Ge", "Ge", "Ge", "Ge", "Ge", "Sc", "Sc", "Sc", "Sc", "Sc", "Sc", "Ge", "Ge", "Ge", "Ge", "Ge", "Ge", "Sc", "Sc", "Sc", "Sc", "Sc", "Sc", "Ge", "Ge", "Ge"], "cartesian_positions_angstrom": [[-1.636, 2.692, -13.845], [-0.578, 6.44, -13.673], [2.126, 1.768, -13.665], [0.752, 4.083, -13.323], [-2.929, 4.999, -13.004], [4.462, 3.192, -12.932], [0.48, 3.975, -11.254], [-1.36, 2.927, -11.07], [-2.928, 4.426, -10.974], [1.599, 2.076, -10.997], [-0.221, 1.006, -10.9], [0.07, 6.103, -10.98], [3.82, 3.689, -8.952], [0.467, 3.891, -9.056], [2.075, 2.8, -9.125], [-2.845, 4.1, -8.823], [-1.226, 2.95, -8.88], [0.306, 5.789, -8.969], [-2.912, 5.636, -7.629], [0.265, 0.14, -7.641], [1.902, 1.413, -7.716], [-1.022, 6.419, -7.674], [-3.152, 5.51, -5.562], [-1.569, 2.77, -5.219], [-0.054, 5.579, -5.616], [0.011, 0.043, -5.581], [1.621, 2.688, -5.653], [-4.763, 6.377, -4.851], [-3.182, 3.672, -4.918], [-1.648, 6.499, -4.841], [3.185, 3.685, -4.922], [0.037, 3.698, -4.924], [-4.783, 6.443, -2.917], [-3.188, 3.682, -2.917], [-1.594, 6.443, -2.917], [3.188, 3.682, -2.917], [0.0, 3.682, -2.917], [-3.188, 5.522, -2.277], [-1.594, 2.761, -2.277], [0.0, 5.522, -2.277], [0.0, 0.0, -2.277], [1.594, 2.761, -2.277], [-3.188, 5.522, -0.32], [-1.594, 2.761, -0.32], [0.0, 5.522, -0.32], [0.0, 0.0, -0.32], [1.594, 2.761, -0.32], [-4.783, 6.443, 0.32], [-3.188, 3.682, 0.32], [-1.594, 6.443, 0.32], [3.188, 3.682, 0.32], [0.0, 3.682, 0.32], [-4.783, 6.443, 2.277], [-3.188, 3.682, 2.277], [-1.594, 6.443, 2.277], [3.188, 3.682, 2.277], [0.0, 3.682, 2.277], [-3.188, 5.522, 2.917], [-1.594, 2.761, 2.917], [0.0, 5.522, 2.917], [0.0, 0.0, 2.917], [1.594, 2.761, 2.917], [-3.181, 5.53, 4.873], [-1.597, 2.76, 4.864], [-0.001, 5.53, 4.861], [0.004, -0.001, 4.861], [1.591, 2.761, 4.864], [-4.786, 6.444, 5.507], [-3.191, 3.683, 5.504], [-1.584, 6.452, 5.53], [3.19, 3.674, 5.505], [-0.005, 3.688, 5.503], [-0.016, 3.697, 7.438], [3.193, 3.66, 7.442], [-3.2, 3.704, 7.445], [-4.772, 6.428, 7.449], [-1.578, 6.458, 7.486], [-1.614, 2.746, 8.054], [1.571, 2.755, 8.068], [-3.175, 5.535, 8.093], [0.019, 5.52, 8.146], [0.008, 0.025, 8.163], [-1.655, 2.66, 9.956], [1.468, 2.771, 9.974], [0.102, 5.481, 10.11], [0.021, 0.115, 10.132], [-3.04, 5.607, 10.198], [-0.124, 3.625, 10.716], [3.08, 3.62, 10.732], [-1.315, 6.603, 10.846], [-3.101, 3.637, 10.877], [1.608, 1.029, 10.926], [2.368, 2.519, 12.522], [-1.425, 3.509, 12.519], [-4.971, 4.439, 12.51], [-0.084, 1.187, 13.539], [1.014, 4.844, 13.56], [-2.652, 5.802, 13.567], [-4.582, 6.204, 15.181], [2.872, 4.376, 15.227], [-0.84, 5.28, 15.228], [-2.179, 7.595, 15.708], [0.484, 2.986, 15.721], [-3.239, 3.917, 15.727], [-4.576, 6.218, 17.982], [-0.855, 5.295, 17.997], [2.861, 4.372, 17.996], [-2.184, 7.6, 18.488], [-3.249, 3.917, 18.488], [0.472, 2.99, 18.496], [-0.323, 7.141, 20.301], [-1.395, 3.448, 20.301], [2.331, 2.532, 20.323], [-2.712, 5.759, 20.809], [0.995, 4.828, 20.809], [-0.059, 1.152, 20.842], [-0.326, 7.151, 23.069], [-1.394, 3.432, 23.065], [2.338, 2.54, 23.122], [-2.714, 5.766, 23.542], [0.992, 4.823, 23.538], [-0.052, 1.16, 23.638]]}, "structure_relaxed_in_r2scan": {"lattice_angstrom": [[4.783, 2.761, 0.0], [-6.377, 5.523, 0.0], [-3.987, -0.149, 39.102]], "species": ["Ge", "Ge", "Ge", "Sc", "Sc", "Sc", "N", "Sc", "N", "Sc", "N", "Sc", "Ga", "Ga", "N", "Ga", "N", "N", "N", "N", "Ga", "Ga", "Ga", "Ga", "Ga", "Ga", "Ga", "N", "N", "N", "N", "N", "Ga", "Ga", "Ga", "Ga", "Ga", "N", "N", "N", "N", "N", "Ga", "Ga", "Ga", "Ga", "Ga", "N", "N", "N", "N", "N", "Ga", "Ga", "Ga", "Ga", "Ga", "N", "N", "N", "N", "N", "Ga", "Ga", "Ga", "Ga", "Ga", "N", "N", "N", "N", "N", "Ga", "Ga", "Ga", "Ga", "Ga", "N", "N", "N", "N", "N", "Ga", "Ga", "Ga", "Ga", "Sc", "N", "N", "N", "N", "N", "Sc", "Sc", "Sc", "Ge", "Ge", "Ge", "Ge", "Ge", "Ge", "Sc", "Sc", "Sc", "Sc", "Sc", "Sc", "Ge", "Ge", "Ge", "Ge", "Ge", "Ge", "Sc", "Sc", "Sc", "Sc", "Sc", "Sc", "Ge", "Ge", "Ge"], "cartesian_positions_angstrom": [[-1.663, 2.672, -13.805], [-0.582, 6.414, -13.669], [2.085, 1.748, -13.651], [0.726, 4.063, -13.295], [-2.933, 4.975, -12.981], [4.432, 3.175, -12.931], [0.468, 3.96, -11.224], [-1.383, 2.903, -11.036], [-2.94, 4.432, -10.953], [1.572, 2.037, -10.973], [-0.261, 0.976, -10.889], [0.038, 6.086, -10.975], [3.79, 3.671, -8.946], [0.434, 3.884, -9.067], [2.04, 2.776, -9.106], [-2.88, 4.105, -8.84], [-1.267, 2.93, -8.856], [0.263, 5.787, -8.971], [-2.922, 5.647, -7.622], [0.267, 0.143, -7.634], [1.882, 1.401, -7.707], [-1.037, 6.416, -7.672], [-3.148, 5.515, -5.568], [-1.567, 2.774, -5.242], [-0.048, 5.582, -5.617], [0.017, 0.04, -5.582], [1.623, 2.694, -5.639], [-4.766, 6.377, -4.84], [-3.176, 3.68, -4.906], [-1.651, 6.498, -4.83], [3.193, 3.689, -4.913], [0.04, 3.701, -4.915], [-4.783, 6.443, -2.917], [-3.188, 3.682, -2.917], [-1.594, 6.443, -2.917], [3.188, 3.682, -2.917], [0.0, 3.682, -2.917], [-3.188, 5.522, -2.277], [-1.594, 2.761, -2.277], [0.0, 5.522, -2.277], [0.0, 0.0, -2.277], [1.594, 2.761, -2.277], [-3.188, 5.522, -0.32], [-1.594, 2.761, -0.32], [0.0, 5.522, -0.32], [0.0, 0.0, -0.32], [1.594, 2.761, -0.32], [-4.783, 6.443, 0.32], [-3.188, 3.682, 0.32], [-1.594, 6.443, 0.32], [3.188, 3.682, 0.32], [0.0, 3.682, 0.32], [-4.783, 6.443, 2.277], [-3.188, 3.682, 2.277], [-1.594, 6.443, 2.277], [3.188, 3.682, 2.277], [0.0, 3.682, 2.277], [-3.188, 5.522, 2.917], [-1.594, 2.761, 2.917], [0.0, 5.522, 2.917], [0.0, 0.0, 2.917], [1.594, 2.761, 2.917], [-3.182, 5.524, 4.879], [-1.599, 2.756, 4.872], [-0.002, 5.526, 4.87], [0.003, -0.006, 4.869], [1.59, 2.756, 4.871], [-4.784, 6.438, 5.501], [-3.191, 3.681, 5.501], [-1.587, 6.446, 5.526], [3.189, 3.671, 5.499], [-0.006, 3.683, 5.497], [-0.018, 3.688, 7.446], [3.19, 3.657, 7.449], [-3.198, 3.696, 7.457], [-4.772, 6.422, 7.458], [-1.578, 6.451, 7.496], [-1.613, 2.739, 8.051], [1.57, 2.75, 8.055], [-3.174, 5.528, 8.099], [0.019, 5.513, 8.13], [0.007, 0.018, 8.141], [-1.652, 2.653, 9.975], [1.471, 2.763, 9.977], [0.1, 5.475, 10.114], [0.022, 0.104, 10.133], [-3.044, 5.601, 10.224], [-0.122, 3.62, 10.699], [3.08, 3.603, 10.703], [-1.315, 6.597, 10.822], [-3.102, 3.628, 10.855], [1.601, 1.025, 10.888], [2.386, 2.558, 12.535], [-1.384, 3.532, 12.553], [-4.969, 4.434, 12.506], [-0.076, 1.204, 13.522], [1.01, 4.866, 13.532], [-2.666, 5.819, 13.557], [-4.58, 6.221, 15.193], [2.87, 4.385, 15.223], [-0.84, 5.301, 15.226], [-2.18, 7.612, 15.721], [0.48, 3.003, 15.729], [-3.238, 3.932, 15.726], [-4.572, 6.236, 18.0], [-0.86, 5.311, 18.006], [2.853, 4.388, 18.01], [-2.184, 7.614, 18.506], [-3.252, 3.93, 18.501], [0.47, 3.008, 18.51], [-0.326, 7.155, 20.303], [-1.393, 3.462, 20.305], [2.328, 2.546, 20.324], [-2.714, 5.772, 20.81], [0.997, 4.843, 20.81], [-0.063, 1.166, 20.851], [-0.33, 7.163, 23.081], [-1.39, 3.452, 23.08], [2.337, 2.552, 23.129], [-2.712, 5.781, 23.545], [0.992, 4.837, 23.552], [-0.054, 1.173, 23.64]]}}], "notes_on_the_results": {"notes": ["in cell 2 one or more of the contact's atoms have at least four N neighbours, as in their nitride, which the mixed layer's thickness can miss; the barrier is that of this reacted interface", "in cell 2 the two interfaces together hold much more N than the semiconductor's formula gives, as the search could add and remove atoms; a real contact with less N to draw on could have another barrier", "the search could add or remove atoms at the chemical potentials given, as if from a reservoir, and the interface energy includes what that gained; had the two crystals been their only source, with pure elements left over, the same cells would give 1.28 J/m², or less if those elements reacted in turn"]}, "run_times": ["structure search with the learned potential PET-MAD, 3 runs (122 to 164 atoms): 544 to 950 s each on 16 vCPUs (AMD EPYC).", "r²SCAN relaxation in our DFT code, 2 runs (122 to 162 atoms): 221 to 411 s each on 16 vCPUs (AMD EPYC).", "r²SCAN single point in our DFT code (162 atoms): 912 s on 16 vCPUs (AMD EPYC).", "r²SCAN single point in our DFT code (122 atoms): 170 s on 16 vCPUs (AMD EPYC)."]}